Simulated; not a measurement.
{"material": "amorphous Nb₀.₉Dy₀.₁O₁.₇₅N₀.₄₄ on 4H-SiC", "family": "amorphous insulators on GaN and silicon carbide", "design": {"channel": "4H-SiC", "host": "Nb", "guest": "Dy", "share": 0.1, "nitrogen": 0.2}, "what": "one periodic stack of amorphous Nb₀.₉Dy₀.₁O₁.₇₅N₀.₄₄ and 4H-SiC(0001), with two interfaces", "formula": "Dy3Nb27C120H24N16O60Si120", "method": "Quenched from the melt with the learned potential PET-MAD, and partly relaxed in r²SCAN (our DFT code) with the channel's inner planes held. The barriers use this stack's line-up, HSE06 edges for the channel, and dielectric-dependent PBE0 edges for the vibrating glass. The channel is two mirrored halves, whose backs are capped with hydrogen and face each other across a gap.", "check_against_measurements": {"summary": "Barriers for holes were compared with 18 photoemission values from three groups, mostly of simple oxides on GaN. A change of insulator within one group's values was 0.63 eV off, against 1.03 eV for predicting no change, but among the metal oxides alone it was hardly better than predicting no change. Barriers for electrons failed the same check (1.6 eV off, no better than no change), and oxynitrides, the interface's own dipole and the other properties are unchecked.", "properties": {"barrier for holes": {"bar": "missed, with an error in a change of 0.63 eV, where 0.5 was allowed and predicting no change gives 1.03", "least_change_taken_as_resolved": "0.65 eV"}}, "failed": {"barrier for electrons": "an error in a change of 1.63 eV, against a bar of 0.50 and 1.60 for predicting no change"}}, "known_limit": "Against 12 measured cases on GaN and SiC, ten of this method's conduction edges were within about 0.8 eV, as often high as low. MgO's was about 3 eV too low, and that of an oxide of Al and Ti 1.5 eV too high. So a change in the barrier for electrons between insulators was no better than predicting none. Where our DFT code holds a lanthanide's 4f shell in the core, it uses pslibrary's PAW files with an added f projector. That projector was set by agreement with VASP, so a repeat in VASP isn't wholly independent.", "caveats": ["The learned potential treated Dy as Y. DFT has Dy with its 4f shell in the core, so the edges leave out any 4f levels.", "By our own rule, a cell is partly crystallised if its cations' strongest Bragg peak is over half a perfect crystal's. Glassy ones have 0.15 to 0.4 of it, and some lie between.", "The hybrid's gaps of these glasses can miss those of real films by about 2 eV either way. Silica's is 9.9 eV against a measured 8.9 (Afanas'ev and Stesmans, 2000), and MgO's barriers on GaN are 2.3 eV for holes and 0.1 for electrons, against a measured 1.2 and 2.8 (Supardan and colleagues, 2019)."], "quench_ps": 13.8, "partly_crystallised": false, "strongest_bragg_peak_of_the_cations": 0.312, "barriers_ev": {"electrons": -0.574, "holes": 1.214}, "r2scan_gap_at_one_k_point_ev": 1.781, "largest_force_left_ev_angstrom": 0.265, "structure_from_learned_potential": {"lattice_angstrom": [[9.228, 5.328, 0.0], [-9.228, 5.328, 0.0], [0.0, 0.0, 46.448]], "sites_fractional": [["Si", 0.998, 0.5041, 0.5908], ["Si", 0.1642, 0.8367, 0.5894], ["Si", 0.9985, 0.0047, 0.5904], ["Si", 0.1658, 0.3348, 0.5902], ["Si", 0.3339, 0.6693, 0.5895], ["Si", 0.329, 0.1693, 0.5911], ["Si", 0.5035, 0.5076, 0.5898], ["Si", 0.6704, 0.8365, 0.5902], ["Si", 0.502, 0.0063, 0.5898], ["Si", 0.6686, 0.3355, 0.5911], ["Si", 0.8304, 0.6661, 0.5927], ["Si", 0.8304, 0.166, 0.591], ["C", 0.1658, 0.6689, 0.5766], ["C", 0.3327, 0.0038, 0.5767], ["C", 0.1653, 0.1687, 0.5761], ["C", 0.3332, 0.5022, 0.5768], ["C", 0.5017, 0.8368, 0.5769], ["C", 0.4998, 0.3356, 0.5782], ["C", 0.6695, 0.6706, 0.5761], ["C", 0.8333, 0.0033, 0.5761], ["C", 0.6675, 0.1701, 0.5764], ["C", 0.8323, 0.5026, 0.5769], ["C", 0.9967, 0.8347, 0.5778], ["C", 0.9981, 0.3357, 0.5779], ["Si", 0.1662, 0.6668, 0.5359], ["Si", 0.3332, 0.0009, 0.536], ["Si", 0.1663, 0.1667, 0.5358], ["Si", 0.3333, 0.5003, 0.5359], ["Si", 0.5006, 0.834, 0.536], ["Si", 0.5, 0.3336, 0.5365], ["Si", 0.6678, 0.6675, 0.5359], ["Si", 0.8333, 0.0006, 0.5359], ["Si", 0.667, 0.1673, 0.5359], ["Si", 0.8329, 0.5006, 0.5363], ["Si", 0.9987, 0.8332, 0.5365], ["Si", 0.9992, 0.3335, 0.5365], ["C", 0.1667, 0.5, 0.5224], ["C", 0.3333, 0.8333, 0.5224], ["C", 0.1667, 1.0, 0.5224], ["C", 0.3333, 0.3333, 0.5224], ["C", 0.5, 0.6667, 0.5224], ["C", 0.5, 0.1667, 0.5224], ["C", 0.6667, 0.5, 0.5224], ["C", 0.8333, 0.8333, 0.5224], ["C", 0.6667, 1.0, 0.5224], ["C", 0.8333, 0.3333, 0.5224], ["C", 0.0, 0.6667, 0.5224], ["C", 0.0, 0.1667, 0.5224], ["Si", 0.1667, 0.5, 0.4816], ["Si", 0.3333, 0.8333, 0.4816], ["Si", 0.1667, 1.0, 0.4816], ["Si", 0.3333, 0.3333, 0.4816], ["Si", 0.5, 0.6667, 0.4816], ["Si", 0.5, 0.1667, 0.4816], ["Si", 0.6667, 0.5, 0.4816], ["Si", 0.8333, 0.8333, 0.4816], ["Si", 0.6667, 1.0, 0.4816], ["Si", 0.8333, 0.3333, 0.4816], ["Si", 0.0, 0.6667, 0.4816], ["Si", 0.0, 0.1667, 0.4816], ["C", 0.1667, 0.6667, 0.468], ["C", 0.3333, 0.0, 0.468], ["C", 0.1667, 0.1667, 0.468], ["C", 0.3333, 0.5, 0.468], ["C", 0.5, 0.8333, 0.468], ["C", 0.5, 0.3333, 0.468], ["C", 0.6667, 0.6667, 0.468], ["C", 0.8333, 0.0, 0.468], ["C", 0.6667, 0.1667, 0.468], ["C", 0.8333, 0.5, 0.468], ["C", 0.0, 0.8333, 0.468], ["C", 0.0, 0.3333, 0.468], ["Si", 0.1667, 0.6667, 0.4274], ["Si", 0.3333, 0.0, 0.4274], ["Si", 0.1667, 0.1667, 0.4274], ["Si", 0.3333, 0.5, 0.4274], ["Si", 0.5, 0.8333, 0.4274], ["Si", 0.5, 0.3333, 0.4274], ["Si", 0.6667, 0.6667, 0.4274], ["Si", 0.8333, 0.0, 0.4274], ["Si", 0.6667, 0.1667, 0.4274], ["Si", 0.8333, 0.5, 0.4274], ["Si", 0.0, 0.8333, 0.4274], ["Si", 0.0, 0.3333, 0.4274], ["C", 1.0, 0.5, 0.4139], ["C", 0.1667, 0.8333, 0.4139], ["C", 0.0, 0.0, 0.4139], ["C", 0.1667, 0.3333, 0.4139], ["C", 0.3333, 0.6667, 0.4139], ["C", 0.3333, 0.1667, 0.4139], ["C", 0.5, 0.5, 0.4139], ["C", 0.6667, 0.8333, 0.4139], ["C", 0.5, 1.0, 0.4139], ["C", 0.6667, 0.3333, 0.4139], ["C", 0.8333, 0.6667, 0.4139], ["C", 0.8333, 0.1667, 0.4139], ["Si", 1.0, 0.5, 0.3732], ["Si", 0.1667, 0.8333, 0.3732], ["Si", 0.0, 0.0, 0.3732], ["Si", 0.1667, 0.3333, 0.3732], ["Si", 0.3333, 0.6667, 0.3732], ["Si", 0.3333, 0.1667, 0.3732], ["Si", 0.5, 0.5, 0.3732], ["Si", 0.6667, 0.8333, 0.3732], ["Si", 0.5, 1.0, 0.3732], ["Si", 0.6667, 0.3333, 0.3732], ["Si", 0.8333, 0.6667, 0.3732], ["Si", 0.8333, 0.1667, 0.3732], ["C", 0.1667, 0.6667, 0.3596], ["C", 0.3333, 0.0, 0.3596], ["C", 0.1667, 0.1667, 0.3596], ["C", 0.3333, 0.5, 0.3596], ["C", 0.5, 0.8333, 0.3596], ["C", 0.5, 0.3333, 0.3596], ["C", 0.6667, 0.6667, 0.3596], ["C", 0.8333, 0.0, 0.3596], ["C", 0.6667, 0.1667, 0.3596], ["C", 0.8333, 0.5, 0.3596], ["C", 0.0, 0.8333, 0.3596], ["C", 0.0, 0.3333, 0.3596], ["H", 0.1667, 0.6667, 0.3366], ["H", 0.3333, 0.0, 0.3366], ["H", 0.1667, 0.1667, 0.3366], ["H", 0.3333, 0.5, 0.3366], ["H", 0.5, 0.8333, 0.3366], ["H", 0.5, 0.3333, 0.3366], ["H", 0.6667, 0.6667, 0.3366], ["H", 0.8333, 0.0, 0.3366], ["H", 0.6667, 0.1667, 0.3366], ["H", 0.8333, 0.5, 0.3366], ["H", 0.0, 0.8333, 0.3366], ["H", 0.0, 0.3333, 0.3366], ["Si", 0.0039, 0.5007, 0.9997], ["Si", 0.17, 0.8366, 0.9996], ["Si", 0.0027, 0.0018, 1.0], ["Si", 0.1672, 0.3345, 0.9998], ["Si", 0.3349, 0.6692, 0.9995], ["Si", 0.3379, 0.1693, 0.9983], ["Si", 0.5025, 0.499, 0.9997], ["Si", 0.666, 0.8289, 0.9985], ["Si", 0.5005, 0.9992, 0.0001], ["Si", 0.6695, 0.3343, 0.9994], ["Si", 0.8326, 0.6669, 0.9991], ["Si", 0.8353, 0.1673, 0.0011], ["C", 0.1689, 0.669, 0.0133], ["C", 0.3356, 0.0029, 0.0133], ["C", 0.1701, 0.1682, 0.0127], ["C", 0.3347, 0.5017, 0.0125], ["C", 0.5018, 0.8332, 0.013], ["C", 0.5015, 0.3328, 0.0134], ["C", 0.6674, 0.6658, 0.0138], ["C", 0.8336, 0.9979, 0.0128], ["C", 0.6675, 0.1664, 0.013], ["C", 0.8366, 0.5017, 0.0124], ["C", 0.0011, 0.8339, 0.0126], ["C", 0.0014, 0.3341, 0.0142], ["Si", 0.1672, 0.6672, 0.054], ["Si", 0.3337, 0.0009, 0.054], ["Si", 0.1676, 0.167, 0.0538], ["Si", 0.3337, 0.5005, 0.0538], ["Si", 0.5003, 0.833, 0.0539], ["Si", 0.5, 0.3331, 0.0539], ["Si", 0.6667, 0.6664, 0.0541], ["Si", 0.8332, 0.9991, 0.0539], ["Si", 0.6665, 0.1667, 0.054], ["Si", 0.8338, 0.5004, 0.0537], ["Si", 1.0, 0.8333, 0.0538], ["Si", 0.0003, 0.3336, 0.0544], ["C", 0.1667, 0.5, 0.0676], ["C", 0.3333, 0.8333, 0.0676], ["C", 0.1667, 1.0, 0.0676], ["C", 0.3333, 0.3333, 0.0676], ["C", 0.5, 0.6667, 0.0676], ["C", 0.5, 0.1667, 0.0676], ["C", 0.6667, 0.5, 0.0676], ["C", 0.8333, 0.8333, 0.0676], ["C", 0.6667, 1.0, 0.0676], ["C", 0.8333, 0.3333, 0.0676], ["C", 0.0, 0.6667, 0.0676], ["C", 0.0, 0.1667, 0.0676], ["Si", 0.1667, 0.5, 0.1084], ["Si", 0.3333, 0.8333, 0.1084], ["Si", 0.1667, 1.0, 0.1084], ["Si", 0.3333, 0.3333, 0.1084], ["Si", 0.5, 0.6667, 0.1084], ["Si", 0.5, 0.1667, 0.1084], ["Si", 0.6667, 0.5, 0.1084], ["Si", 0.8333, 0.8333, 0.1084], ["Si", 0.6667, 1.0, 0.1084], ["Si", 0.8333, 0.3333, 0.1084], ["Si", 0.0, 0.6667, 0.1084], ["Si", 0.0, 0.1667, 0.1084], ["C", 0.1667, 0.6667, 0.122], ["C", 0.3333, 0.0, 0.122], ["C", 0.1667, 0.1667, 0.122], ["C", 0.3333, 0.5, 0.122], ["C", 0.5, 0.8333, 0.122], ["C", 0.5, 0.3333, 0.122], ["C", 0.6667, 0.6667, 0.122], ["C", 0.8333, 0.0, 0.122], ["C", 0.6667, 0.1667, 0.122], ["C", 0.8333, 0.5, 0.122], ["C", 0.0, 0.8333, 0.122], ["C", 0.0, 0.3333, 0.122], ["Si", 0.1667, 0.6667, 0.1626], ["Si", 0.3333, 0.0, 0.1626], ["Si", 0.1667, 0.1667, 0.1626], ["Si", 0.3333, 0.5, 0.1626], ["Si", 0.5, 0.8333, 0.1626], ["Si", 0.5, 0.3333, 0.1626], ["Si", 0.6667, 0.6667, 0.1626], ["Si", 0.8333, 0.0, 0.1626], ["Si", 0.6667, 0.1667, 0.1626], ["Si", 0.8333, 0.5, 0.1626], ["Si", 0.0, 0.8333, 0.1626], ["Si", 0.0, 0.3333, 0.1626], ["C", 1.0, 0.5, 0.1761], ["C", 0.1667, 0.8333, 0.1761], ["C", 0.0, 0.0, 0.1761], ["C", 0.1667, 0.3333, 0.1761], ["C", 0.3333, 0.6667, 0.1761], ["C", 0.3333, 0.1667, 0.1761], ["C", 0.5, 0.5, 0.1761], ["C", 0.6667, 0.8333, 0.1761], ["C", 0.5, 1.0, 0.1761], ["C", 0.6667, 0.3333, 0.1761], ["C", 0.8333, 0.6667, 0.1761], ["C", 0.8333, 0.1667, 0.1761], ["Si", 1.0, 0.5, 0.2168], ["Si", 0.1667, 0.8333, 0.2168], ["Si", 0.0, 0.0, 0.2168], ["Si", 0.1667, 0.3333, 0.2168], ["Si", 0.3333, 0.6667, 0.2168], ["Si", 0.3333, 0.1667, 0.2168], ["Si", 0.5, 0.5, 0.2168], ["Si", 0.6667, 0.8333, 0.2168], ["Si", 0.5, 1.0, 0.2168], ["Si", 0.6667, 0.3333, 0.2168], ["Si", 0.8333, 0.6667, 0.2168], ["Si", 0.8333, 0.1667, 0.2168], ["C", 0.1667, 0.6667, 0.2304], ["C", 0.3333, 0.0, 0.2304], ["C", 0.1667, 0.1667, 0.2304], ["C", 0.3333, 0.5, 0.2304], ["C", 0.5, 0.8333, 0.2304], ["C", 0.5, 0.3333, 0.2304], ["C", 0.6667, 0.6667, 0.2304], ["C", 0.8333, 0.0, 0.2304], ["C", 0.6667, 0.1667, 0.2304], ["C", 0.8333, 0.5, 0.2304], ["C", 0.0, 0.8333, 0.2304], ["C", 0.0, 0.3333, 0.2304], ["H", 0.1667, 0.6667, 0.2534], ["H", 0.3333, 0.0, 0.2534], ["H", 0.1667, 0.1667, 0.2534], ["H", 0.3333, 0.5, 0.2534], ["H", 0.5, 0.8333, 0.2534], ["H", 0.5, 0.3333, 0.2534], ["H", 0.6667, 0.6667, 0.2534], ["H", 0.8333, 0.0, 0.2534], ["H", 0.6667, 0.1667, 0.2534], ["H", 0.8333, 0.5, 0.2534], ["H", 0.0, 0.8333, 0.2534], ["H", 0.0, 0.3333, 0.2534], ["O", 0.8201, 0.343, 0.6715], ["Nb", 0.131, 0.7675, 0.8844], ["Nb", 0.9021, 0.7781, 0.842], ["O", 0.3152, 0.4949, 0.912], ["Nb", 0.4093, 0.0106, 0.7582], ["O", 0.5218, 0.5372, 0.6244], ["O", 0.2196, 0.8385, 0.7477], ["O", 0.376, 0.1183, 0.853], ["N", 0.012, 0.8421, 0.8056], ["Nb", 0.6584, 0.6429, 0.9403], ["N", 0.4092, 0.4211, 0.7329], ["O", 0.0252, 0.5011, 0.9648], ["N", 0.8194, 0.6484, 0.6302], ["O", 0.8347, 0.8971, 0.8524], ["O", 0.6707, 0.5152, 0.6776], ["Nb", 0.3514, 0.8484, 0.9368], ["O", 0.6183, 0.7249, 0.9024], ["Nb", 0.6517, 0.1779, 0.6579], ["O", 0.9664, 0.6525, 0.8622], ["O", 0.2756, 0.1606, 0.6898], ["O", 0.5365, 0.2165, 0.6801], ["Nb", 0.7149, 0.9353, 0.7684], ["O", 0.5428, 0.971, 0.7785], ["Nb", 0.3518, 0.2858, 0.766], ["O", 0.0162, 0.1503, 0.6727], ["O", 0.6826, 0.3313, 0.6263], ["O", 0.6578, 0.8071, 0.9636], ["O", 0.0127, 0.6273, 0.6862], ["O", 0.1716, 0.8399, 0.6251], ["Nb", 0.2197, 0.0157, 0.8253], ["O", 0.1184, 0.311, 0.8581], ["Nb", 0.5522, 0.5649, 0.8746], ["O", 0.9956, 0.0204, 0.6255], ["O", 0.8134, 0.1464, 0.6263], ["O", 0.8924, 0.9205, 0.7582], ["O", 0.0938, 0.926, 0.8592], ["Dy", 0.6914, 0.9282, 0.881], ["O", 0.3342, 0.6823, 0.625], ["O", 0.8425, 0.0274, 0.9144], ["N", 0.5977, 0.807, 0.7377], ["O", 0.4455, 0.4089, 0.7949], ["Nb", 0.1579, 0.5027, 0.9358], ["Nb", 0.5006, 0.8256, 0.7064], ["N", 0.1804, 0.6658, 0.9133], ["Nb", 0.4546, 0.0459, 0.8797], ["O", 0.0149, 0.0143, 0.9638], ["Nb", 0.1331, 0.9583, 0.9351], ["Nb", 0.9725, 0.1595, 0.9384], ["O", 0.9989, 0.8133, 0.9125], ["O", 0.1678, 0.3275, 0.625], ["O", 0.4952, 0.9112, 0.9075], ["O", 0.1559, 0.3346, 0.9646], ["Nb", 0.8719, 0.5308, 0.6557], ["O", 0.0562, 0.4057, 0.8095], ["Nb", 0.0108, 0.333, 0.7737], ["Dy", 0.4535, 0.831, 0.8189], ["N", 0.2809, 0.9569, 0.9094], ["Nb", 0.4455, 0.341, 0.6958], ["N", 0.0374, 0.3292, 0.9143], ["Nb", 0.0357, 0.8743, 0.7643], ["Nb", 0.6452, 0.652, 0.6551], ["O", 0.3531, 0.6275, 0.7853], ["Nb", 0.2085, 0.2237, 0.6548], ["O", 0.8117, 0.8389, 0.6716], ["O", 0.3267, 0.9561, 0.8019], ["O", 0.3087, 0.1692, 0.6263], ["O", 0.9907, 0.5179, 0.6263], ["N", 0.6122, 0.4896, 0.9114], ["O", 0.1452, 0.1466, 0.915], ["O", 0.7046, 0.6066, 0.8497], ["N", 0.6648, 0.3328, 0.9625], ["N", 0.4995, 0.0147, 0.6274], ["Nb", 0.336, 0.8457, 0.6423], ["O", 0.4571, 0.643, 0.8491], ["O", 0.2886, 0.8313, 0.8585], ["O", 0.6833, 0.0247, 0.6753], ["O", 0.3263, 0.6756, 0.9632], ["O", 0.9596, 0.6986, 0.7423], ["O", 0.6649, 0.8458, 0.8028], ["O", 0.5419, 0.2008, 0.9051], ["O", 0.4864, 0.213, 0.7566], ["Nb", 0.1056, 0.6577, 0.7246], ["N", 0.3062, 0.6721, 0.7193], ["N", 0.1826, 0.8554, 0.9625], ["O", 0.5767, 0.0097, 0.8539], ["O", 0.8398, 0.1483, 0.7683], ["O", 0.8465, 0.1668, 0.9659], ["N", 0.5116, 0.4929, 0.9625], ["O", 0.2188, 0.1756, 0.8126], ["O", 0.4913, 0.9939, 0.7247], ["O", 0.2102, 0.0604, 0.7603], ["O", 0.8219, 0.6724, 0.9637], ["Dy", 0.2775, 0.4235, 0.8223], ["O", 0.3478, 0.861, 0.6804], ["O", 0.4844, 0.9794, 0.9649], ["Nb", 0.3092, 0.5415, 0.7492], ["Nb", 0.2061, 0.3181, 0.8913], ["N", 0.3648, 0.4056, 0.6693], ["N", 0.0755, 0.4959, 0.7466], ["O", 0.5323, 0.7167, 0.6763], ["O", 0.346, 0.1758, 0.9622], ["Nb", 0.5285, 0.318, 0.9382], ["Nb", 0.8454, 0.0084, 0.6547], ["N", 0.1853, 0.3334, 0.767], ["O", 0.6892, 0.8387, 0.6254], ["O", 0.3842, 0.3759, 0.8677]]}, "structure_after_r2scan": {"lattice_angstrom": [[9.228, 5.328, 0.0], [-9.228, 5.328, 0.0], [0.0, 0.0, 46.448]], "sites_fractional": [["Si", 0.9982, 0.5021, 0.5903], ["Si", 0.1646, 0.8345, 0.5893], ["Si", 0.9992, 0.0038, 0.59], ["Si", 0.1664, 0.334, 0.5897], ["Si", 0.3336, 0.6676, 0.5888], ["Si", 0.3283, 0.166, 0.5903], ["Si", 0.5025, 0.5052, 0.5903], ["Si", 0.6703, 0.8343, 0.5899], ["Si", 0.5014, 0.0042, 0.5898], ["Si", 0.6683, 0.3338, 0.591], ["Si", 0.8316, 0.6651, 0.5916], ["Si", 0.8299, 0.1642, 0.5905], ["C", 0.1658, 0.6674, 0.5764], ["C", 0.3325, 0.0014, 0.5765], ["C", 0.1655, 0.1679, 0.5757], ["C", 0.3336, 0.5011, 0.5767], ["C", 0.5021, 0.8356, 0.5769], ["C", 0.4995, 0.3341, 0.5783], ["C", 0.6683, 0.6681, 0.5762], ["C", 0.8332, 0.0014, 0.576], ["C", 0.6669, 0.1685, 0.5764], ["C", 0.8322, 0.5003, 0.5766], ["C", 0.9981, 0.8345, 0.5776], ["C", 0.9983, 0.334, 0.5778], ["Si", 0.1661, 0.6665, 0.5358], ["Si", 0.3332, 0.0004, 0.5359], ["Si", 0.1663, 0.1667, 0.5356], ["Si", 0.3335, 0.5001, 0.5359], ["Si", 0.5008, 0.8339, 0.536], ["Si", 0.5, 0.3335, 0.5365], ["Si", 0.6673, 0.6669, 0.5359], ["Si", 0.8333, 0.0002, 0.5358], ["Si", 0.6667, 0.1669, 0.5359], ["Si", 0.8328, 0.5, 0.5361], ["Si", 0.9992, 0.8333, 0.5363], ["Si", 0.9993, 0.3332, 0.5363], ["C", 0.1667, 0.5, 0.5224], ["C", 0.3333, 0.8333, 0.5224], ["C", 0.1667, 1.0, 0.5224], ["C", 0.3333, 0.3333, 0.5224], ["C", 0.5, 0.6667, 0.5224], ["C", 0.5, 0.1667, 0.5224], ["C", 0.6667, 0.5, 0.5224], ["C", 0.8333, 0.8333, 0.5224], ["C", 0.6667, 1.0, 0.5224], ["C", 0.8333, 0.3333, 0.5224], ["C", 0.0, 0.6667, 0.5224], ["C", 0.0, 0.1667, 0.5224], ["Si", 0.1667, 0.5, 0.4816], ["Si", 0.3333, 0.8333, 0.4816], ["Si", 0.1667, 1.0, 0.4816], ["Si", 0.3333, 0.3333, 0.4816], ["Si", 0.5, 0.6667, 0.4816], ["Si", 0.5, 0.1667, 0.4816], ["Si", 0.6667, 0.5, 0.4816], ["Si", 0.8333, 0.8333, 0.4816], ["Si", 0.6667, 1.0, 0.4816], ["Si", 0.8333, 0.3333, 0.4816], ["Si", 0.0, 0.6667, 0.4816], ["Si", 0.0, 0.1667, 0.4816], ["C", 0.1667, 0.6667, 0.468], ["C", 0.3333, 0.0, 0.468], ["C", 0.1667, 0.1667, 0.468], ["C", 0.3333, 0.5, 0.468], ["C", 0.5, 0.8333, 0.468], ["C", 0.5, 0.3333, 0.468], ["C", 0.6667, 0.6667, 0.468], ["C", 0.8333, 0.0, 0.468], ["C", 0.6667, 0.1667, 0.468], ["C", 0.8333, 0.5, 0.468], ["C", 0.0, 0.8333, 0.468], ["C", 0.0, 0.3333, 0.468], ["Si", 0.1667, 0.6667, 0.4274], ["Si", 0.3333, 0.0, 0.4274], ["Si", 0.1667, 0.1667, 0.4274], ["Si", 0.3333, 0.5, 0.4274], ["Si", 0.5, 0.8333, 0.4274], ["Si", 0.5, 0.3333, 0.4274], ["Si", 0.6667, 0.6667, 0.4274], ["Si", 0.8333, 0.0, 0.4274], ["Si", 0.6667, 0.1667, 0.4274], ["Si", 0.8333, 0.5, 0.4274], ["Si", 0.0, 0.8333, 0.4274], ["Si", 0.0, 0.3333, 0.4274], ["C", 1.0, 0.5, 0.4139], ["C", 0.1667, 0.8333, 0.4139], ["C", 0.0, 0.0, 0.4139], ["C", 0.1667, 0.3333, 0.4139], ["C", 0.3333, 0.6667, 0.4139], ["C", 0.3333, 0.1667, 0.4139], ["C", 0.5, 0.5, 0.4139], ["C", 0.6667, 0.8333, 0.4139], ["C", 0.5, 1.0, 0.4139], ["C", 0.6667, 0.3333, 0.4139], ["C", 0.8333, 0.6667, 0.4139], ["C", 0.8333, 0.1667, 0.4139], ["Si", 1.0, 0.5, 0.3732], ["Si", 0.1667, 0.8333, 0.3732], ["Si", 0.0, 0.0, 0.3732], ["Si", 0.1667, 0.3333, 0.3732], ["Si", 0.3333, 0.6667, 0.3732], ["Si", 0.3333, 0.1667, 0.3732], ["Si", 0.5, 0.5, 0.3732], ["Si", 0.6667, 0.8333, 0.3732], ["Si", 0.5, 1.0, 0.3732], ["Si", 0.6667, 0.3333, 0.3732], ["Si", 0.8333, 0.6667, 0.3732], ["Si", 0.8333, 0.1667, 0.3732], ["C", 0.1667, 0.6667, 0.3596], ["C", 0.3333, 0.0, 0.3596], ["C", 0.1667, 0.1667, 0.3596], ["C", 0.3333, 0.5, 0.3596], ["C", 0.5, 0.8333, 0.3596], ["C", 0.5, 0.3333, 0.3596], ["C", 0.6667, 0.6667, 0.3596], ["C", 0.8333, 0.0, 0.3596], ["C", 0.6667, 0.1667, 0.3596], ["C", 0.8333, 0.5, 0.3596], ["C", 0.0, 0.8333, 0.3596], ["C", 0.0, 0.3333, 0.3596], ["H", 0.1667, 0.6667, 0.3366], ["H", 0.3333, 0.0, 0.3366], ["H", 0.1667, 0.1667, 0.3366], ["H", 0.3333, 0.5, 0.3366], ["H", 0.5, 0.8333, 0.3366], ["H", 0.5, 0.3333, 0.3366], ["H", 0.6667, 0.6667, 0.3366], ["H", 0.8333, 0.0, 0.3366], ["H", 0.6667, 0.1667, 0.3366], ["H", 0.8333, 0.5, 0.3366], ["H", 0.0, 0.8333, 0.3366], ["H", 0.0, 0.3333, 0.3366], ["Si", 0.0024, 0.4987, 0.9997], ["Si", 0.1688, 0.8345, 0.0004], ["Si", 0.0004, 0.0001, 0.0004], ["Si", 0.1652, 0.3323, 0.9998], ["Si", 0.3336, 0.6671, 0.9997], ["Si", 0.3353, 0.1664, 0.999], ["Si", 0.5007, 0.4966, 0.0], ["Si", 0.6644, 0.8263, 0.9993], ["Si", 0.4989, 0.9968, 0.0005], ["Si", 0.6675, 0.3319, 0.9993], ["Si", 0.832, 0.6651, 0.9998], ["Si", 0.8331, 0.165, 0.0013], ["C", 0.1675, 0.6668, 0.0134], ["C", 0.3346, 0.0009, 0.0137], ["C", 0.1681, 0.1666, 0.0128], ["C", 0.3331, 0.4996, 0.0125], ["C", 0.5004, 0.8312, 0.0133], ["C", 0.5, 0.3306, 0.0136], ["C", 0.6663, 0.6636, 0.0142], ["C", 0.8319, 0.9963, 0.0131], ["C", 0.6661, 0.1646, 0.0131], ["C", 0.8353, 0.4994, 0.0125], ["C", 1.0, 0.8328, 0.0129], ["C", 0.9996, 0.332, 0.0141], ["Si", 0.1668, 0.6667, 0.0541], ["Si", 0.3336, 0.0005, 0.0542], ["Si", 0.1673, 0.1669, 0.0539], ["Si", 0.3333, 0.5001, 0.0538], ["Si", 0.4999, 0.8325, 0.0541], ["Si", 0.4999, 0.3327, 0.0541], ["Si", 0.6665, 0.6659, 0.0543], ["Si", 0.8328, 0.9988, 0.054], ["Si", 0.6662, 0.1664, 0.0541], ["Si", 0.8335, 0.4998, 0.0537], ["Si", 0.9998, 0.8331, 0.054], ["Si", 0.0, 0.3333, 0.0543], ["C", 0.1667, 0.5, 0.0676], ["C", 0.3333, 0.8333, 0.0676], ["C", 0.1667, 1.0, 0.0676], ["C", 0.3333, 0.3333, 0.0676], ["C", 0.5, 0.6667, 0.0676], ["C", 0.5, 0.1667, 0.0676], ["C", 0.6667, 0.5, 0.0676], ["C", 0.8333, 0.8333, 0.0676], ["C", 0.6667, 1.0, 0.0676], ["C", 0.8333, 0.3333, 0.0676], ["C", 0.0, 0.6667, 0.0676], ["C", 0.0, 0.1667, 0.0676], ["Si", 0.1667, 0.5, 0.1084], ["Si", 0.3333, 0.8333, 0.1084], ["Si", 0.1667, 1.0, 0.1084], ["Si", 0.3333, 0.3333, 0.1084], ["Si", 0.5, 0.6667, 0.1084], ["Si", 0.5, 0.1667, 0.1084], ["Si", 0.6667, 0.5, 0.1084], ["Si", 0.8333, 0.8333, 0.1084], ["Si", 0.6667, 1.0, 0.1084], ["Si", 0.8333, 0.3333, 0.1084], ["Si", 0.0, 0.6667, 0.1084], ["Si", 0.0, 0.1667, 0.1084], ["C", 0.1667, 0.6667, 0.122], ["C", 0.3333, 0.0, 0.122], ["C", 0.1667, 0.1667, 0.122], ["C", 0.3333, 0.5, 0.122], ["C", 0.5, 0.8333, 0.122], ["C", 0.5, 0.3333, 0.122], ["C", 0.6667, 0.6667, 0.122], ["C", 0.8333, 0.0, 0.122], ["C", 0.6667, 0.1667, 0.122], ["C", 0.8333, 0.5, 0.122], ["C", 0.0, 0.8333, 0.122], ["C", 0.0, 0.3333, 0.122], ["Si", 0.1667, 0.6667, 0.1626], ["Si", 0.3333, 0.0, 0.1626], ["Si", 0.1667, 0.1667, 0.1626], ["Si", 0.3333, 0.5, 0.1626], ["Si", 0.5, 0.8333, 0.1626], ["Si", 0.5, 0.3333, 0.1626], ["Si", 0.6667, 0.6667, 0.1626], ["Si", 0.8333, 0.0, 0.1626], ["Si", 0.6667, 0.1667, 0.1626], ["Si", 0.8333, 0.5, 0.1626], ["Si", 0.0, 0.8333, 0.1626], ["Si", 0.0, 0.3333, 0.1626], ["C", 1.0, 0.5, 0.1761], ["C", 0.1667, 0.8333, 0.1761], ["C", 0.0, 0.0, 0.1761], ["C", 0.1667, 0.3333, 0.1761], ["C", 0.3333, 0.6667, 0.1761], ["C", 0.3333, 0.1667, 0.1761], ["C", 0.5, 0.5, 0.1761], ["C", 0.6667, 0.8333, 0.1761], ["C", 0.5, 1.0, 0.1761], ["C", 0.6667, 0.3333, 0.1761], ["C", 0.8333, 0.6667, 0.1761], ["C", 0.8333, 0.1667, 0.1761], ["Si", 1.0, 0.5, 0.2168], ["Si", 0.1667, 0.8333, 0.2168], ["Si", 0.0, 0.0, 0.2168], ["Si", 0.1667, 0.3333, 0.2168], ["Si", 0.3333, 0.6667, 0.2168], ["Si", 0.3333, 0.1667, 0.2168], ["Si", 0.5, 0.5, 0.2168], ["Si", 0.6667, 0.8333, 0.2168], ["Si", 0.5, 1.0, 0.2168], ["Si", 0.6667, 0.3333, 0.2168], ["Si", 0.8333, 0.6667, 0.2168], ["Si", 0.8333, 0.1667, 0.2168], ["C", 0.1667, 0.6667, 0.2304], ["C", 0.3333, 0.0, 0.2304], ["C", 0.1667, 0.1667, 0.2304], ["C", 0.3333, 0.5, 0.2304], ["C", 0.5, 0.8333, 0.2304], ["C", 0.5, 0.3333, 0.2304], ["C", 0.6667, 0.6667, 0.2304], ["C", 0.8333, 0.0, 0.2304], ["C", 0.6667, 0.1667, 0.2304], ["C", 0.8333, 0.5, 0.2304], ["C", 0.0, 0.8333, 0.2304], ["C", 0.0, 0.3333, 0.2304], ["H", 0.1667, 0.6667, 0.2534], ["H", 0.3333, 0.0, 0.2534], ["H", 0.1667, 0.1667, 0.2534], ["H", 0.3333, 0.5, 0.2534], ["H", 0.5, 0.8333, 0.2534], ["H", 0.5, 0.3333, 0.2534], ["H", 0.6667, 0.6667, 0.2534], ["H", 0.8333, 0.0, 0.2534], ["H", 0.6667, 0.1667, 0.2534], ["H", 0.8333, 0.5, 0.2534], ["H", 0.0, 0.8333, 0.2534], ["H", 0.0, 0.3333, 0.2534], ["O", 0.8184, 0.3317, 0.6707], ["Nb", 0.1092, 0.7511, 0.8872], ["Nb", 0.8749, 0.7446, 0.8443], ["O", 0.3096, 0.4864, 0.9117], ["Nb", 0.3772, 0.9506, 0.7584], ["O", 0.5185, 0.5303, 0.6252], ["O", 0.191, 0.7751, 0.7501], ["O", 0.3534, 0.1039, 0.8538], ["N", 0.9869, 0.7875, 0.8084], ["Nb", 0.6581, 0.6402, 0.9418], ["N", 0.3601, 0.3562, 0.7345], ["O", 0.0237, 0.4978, 0.9647], ["N", 0.8217, 0.6481, 0.6287], ["O", 0.8199, 0.8751, 0.8525], ["O", 0.6991, 0.5233, 0.6755], ["Nb", 0.3459, 0.8441, 0.9379], ["O", 0.6169, 0.7223, 0.907], ["Nb", 0.6493, 0.1677, 0.657], ["O", 0.9429, 0.6263, 0.8668], ["O", 0.2315, 0.0999, 0.6873], ["O", 0.528, 0.1951, 0.6817], ["Nb", 0.673, 0.8656, 0.7695], ["O", 0.5093, 0.9165, 0.7802], ["Nb", 0.3068, 0.2179, 0.7665], ["O", 0.0114, 0.1492, 0.672], ["O", 0.6816, 0.3288, 0.6265], ["O", 0.6557, 0.8021, 0.9645], ["O", 0.0035, 0.6059, 0.6866], ["O", 0.1721, 0.8342, 0.6251], ["Nb", 0.1984, 0.9719, 0.8285], ["O", 0.0807, 0.262, 0.8586], ["Nb", 0.5324, 0.5582, 0.8779], ["O", 0.9989, 0.0209, 0.6253], ["O", 0.8105, 0.1432, 0.6257], ["O", 0.8504, 0.8502, 0.7617], ["O", 0.0681, 0.8976, 0.8614], ["Dy", 0.672, 0.9093, 0.8804], ["O", 0.3345, 0.6798, 0.6244], ["O", 0.8354, 0.02, 0.9139], ["N", 0.5497, 0.7347, 0.7402], ["O", 0.3987, 0.3375, 0.7958], ["Nb", 0.1562, 0.4953, 0.9362], ["Nb", 0.4566, 0.7555, 0.7075], ["N", 0.1811, 0.6644, 0.9148], ["Nb", 0.4425, 0.0393, 0.8805], ["O", 0.0089, 0.0112, 0.9641], ["Nb", 0.1308, 0.954, 0.9362], ["Nb", 0.9614, 0.1485, 0.9384], ["O", 0.9901, 0.8011, 0.9152], ["O", 0.1715, 0.3281, 0.6248], ["O", 0.4864, 0.9078, 0.9078], ["O", 0.1527, 0.3311, 0.9645], ["Nb", 0.8658, 0.5185, 0.6551], ["O", 0.9912, 0.325, 0.8074], ["Nb", 0.9588, 0.2599, 0.7711], ["Dy", 0.4358, 0.8124, 0.8237], ["N", 0.2726, 0.9526, 0.9102], ["Nb", 0.3967, 0.2626, 0.6982], ["N", 0.0308, 0.3232, 0.9143], ["Nb", 0.9999, 0.8133, 0.7669], ["Nb", 0.6607, 0.6482, 0.6536], ["O", 0.3037, 0.5489, 0.7854], ["Nb", 0.1963, 0.2077, 0.6522], ["O", 0.8113, 0.8377, 0.672], ["O", 0.3026, 0.9181, 0.8031], ["O", 0.304, 0.1578, 0.6254], ["O", 0.9902, 0.5128, 0.6256], ["N", 0.602, 0.4833, 0.9119], ["O", 0.1401, 0.1416, 0.9156], ["O", 0.6771, 0.5829, 0.8521], ["N", 0.6586, 0.3266, 0.9624], ["N", 0.4977, 0.0092, 0.6276], ["Nb", 0.3336, 0.8368, 0.6427], ["O", 0.491, 0.697, 0.859], ["O", 0.2666, 0.8216, 0.859], ["O", 0.6912, 0.0287, 0.674], ["O", 0.325, 0.6716, 0.9634], ["O", 0.9292, 0.6407, 0.7444], ["O", 0.6245, 0.7896, 0.8049], ["O", 0.5299, 0.1961, 0.9047], ["O", 0.4422, 0.1508, 0.7534], ["Nb", 0.071, 0.6012, 0.7253], ["N", 0.2635, 0.6039, 0.7183], ["N", 0.1794, 0.8512, 0.9632], ["O", 0.56, 0.0008, 0.8539], ["O", 0.791, 0.077, 0.7648], ["O", 0.8395, 0.1609, 0.966], ["N", 0.5064, 0.4866, 0.963], ["O", 0.1695, 0.1105, 0.8125], ["O", 0.4655, 0.933, 0.7263], ["O", 0.1678, 0.9962, 0.7595], ["O", 0.8233, 0.6691, 0.9644], ["Dy", 0.2099, 0.3414, 0.8183], ["O", 0.3404, 0.8286, 0.6809], ["O", 0.4825, 0.9761, 0.9653], ["Nb", 0.2626, 0.4719, 0.749], ["Nb", 0.1855, 0.3038, 0.8909], ["N", 0.3613, 0.3635, 0.6711], ["N", 0.0324, 0.43, 0.7456], ["O", 0.5263, 0.6921, 0.677], ["O", 0.3388, 0.1688, 0.9628], ["Nb", 0.5204, 0.3139, 0.9392], ["Nb", 0.842, 0.0045, 0.6541], ["N", 0.1359, 0.2602, 0.7683], ["O", 0.6906, 0.8356, 0.6252], ["O", 0.3577, 0.3895, 0.8639]]}, "definitions": "The barrier for holes is the channel's valence edge less the insulator's, and that for electrons is the insulator's conduction edge less the channel's. By our own rule, the glass's valence edge passes over one filled level for every 20 anions, which in oxides usually puts it 0.2 to 0.7 eV under the highest, and with nitrogen can put it further. Its conduction edge passes over up to as many empty levels that are spread over fewer than ten atoms.", "run_times": ["r²SCAN and HSE06 on the channel's crystal in our DFT code (8 atoms): 8 s on 16 vCPUs (Intel Xeon).", "melt, quench and vibrations of the glass with PET-MAD, 6 runs (102 atoms): 1,479 to 1,631 s each on 4 vCPUs (AMD EPYC).", "r²SCAN relaxation of the glass in our DFT code, 6 runs (102 atoms): 227 to 1,073 s each on 16 vCPUs (AMD EPYC, Intel Xeon).", "levels of the glass in our DFT code, once with HSE06 and twice with dielectric-dependent PBE0, 6 runs (102 atoms): 293 to 530 s each on 16 vCPUs (AMD EPYC, Intel Xeon).", "melt and quench of the insulator on the channel with PET-MAD, 10 runs (274 atoms): 668 to 3,452 s each on 16 vCPUs (AMD EPYC, Intel Xeon).", "r²SCAN relaxation of the stack in our DFT code, 10 runs (370 atoms): 207 to 444 s each on 16 vCPUs (AMD EPYC, Intel Xeon)."]}